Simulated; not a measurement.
{"formula": "Re2SCl12", "space_group": "P2_1/m", "property": "refractive index and optical absorption", "method": {"name": "r²SCAN+rVV10 by independent particles, moved to HSE06's gap, without excitons, local fields, phonons or spin–orbit coupling", "program": "dft", "known_error": "We have no test on magnets, and in our tests on 54 other crystals with direct gaps over 1.2 eV, it missed the refractive index measured below the gap by 3% on average."}, "notes": ["In a magnet one shift for all transitions is crude, and those within an ion's own shell, which colour many such crystals, are missing. If p, d or f levels of Re form a band edge, spin–orbit coupling mixes them, which can brighten a weak or forbidden transition, though not one that parity forbids, and can shrink the spread between polarisations.", "Spin–orbit coupling, which is left out, may change the gap and this spectrum.", "The onsets share the error of HSE06's gap. In our one test on a magnet of a 4d or 5d metal HSE06's gap was about 2 eV wider than the measured one, and in 44 magnetic insulators of 3d metals it missed by 0.7 eV on average.", "Coordinates of k are in the reciprocal axes of the conventional cell.", "The remaining notes are on the crystal's structure and ground state.", "Without a U, the gap in r²SCAN+rVV10 of a compound with moments on an open d shell can be several times too narrow.", "With spin–orbit coupling a gap in r²SCAN+rVV10 is usually too narrow, so it needn't be nearer the real one than the gap without.", "The magnetic orders were compared without spin–orbit coupling, which is strong on Re, and can change which is lowest.", "r²SCAN+rVV10 can choose the wrong magnetic order, or give one to a crystal that really has none."], "values": {"refractive_index_at_long_wavelengths": 2.15, "electronic_permittivity": 4.61, "refractive_index_at_589_nm": 2.29, "refractive_index_at_589_nm_by_polarisation": {"at 41° from a": 2.19, "along b": 2.2, "at 44° from c": 2.47}, "birefringence_at_long_wavelengths": 0.179, "birefringence_at_589_nm": 0.275, "abbe_number": null, "onset_of_direct_absorption_at_1_per_μm_eV": 2.63, "onset_above_band_gap_eV": 0.04, "onset_of_direct_absorption_at_10_per_μm_eV": 2.95, "direct_absorption_at_589_nm_per_μm": 0, "efficiency_of_an_ideal_solar_cell_0.5_μm_thick_by_direct_absorption_percent": 9.6}, "structure": {"cell": {"a": 8.249, "b": 10.529, "c": 8.582, "beta": 92.67}, "sites": [["Re", "2e", 0.1343, 0.25, 0.3856], ["Re", "2e", 0.3621, 0.25, 0.6214], ["S", "2e", 0.6773, 0.25, 0.9362], ["Cl", "2e", 0.306, 0.25, 0.8854], ["Cl", "2e", 0.427, 0.25, 0.3521], ["Cl", "2e", 0.8626, 0.25, 0.4255], ["Cl", "2e", 0.9075, 0.25, 0.8718], ["Cl", "4f", 0.1104, 0.0937, 0.2007], ["Cl", "4f", 0.1638, 0.0845, 0.5841], ["Cl", "4f", 0.3262, 0.6002, 0.9172], ["Cl", "4f", 0.4438, 0.5935, 0.3319]], "relaxed_in": "r²SCAN+rVV10", "starting_structure": "a calculated one from the Materials Project"}, "ground_state": {"method": "r²SCAN+rVV10", "program": "dft", "energy_above_hull_meV_per_atom": 7, "magnetic_order": "antiferromagnetic"}, "notes_on_the_results": {"notes": ["Every transition is moved up by 1.08 eV, which makes the least direct gap 2.61 eV, as in HSE06. That is also its band gap, to within 0.02 eV.", "The transition across r²SCAN+rVV10's least direct gap, at the zone-boundary point k = (0.5, 0.5, −0.5), is forbidden or nearly so: its Kane energy 2|p|²/m is under 0.01 eV. The first transition at that point whose mean Kane energy is 1 eV or more lies 1.97 eV higher.", "Some polarisation reaches 1 per μm at 2.62 eV, and at 2.71 eV all of them do, a spread of 0.09 eV. The first polarisation lies at 36° from a and the last along b, 90° apart.", "Up to 10 eV, the mean ε₂, smoothed by 0.1 eV, has 5 peaks, of which the lowest in energy and the most prominent are 3.7 at 3.8 eV, 4.0 at 4.9 eV, 3.8 at 5.8 eV and 4.3 at 8.3 eV.", "The mean index rises by 0.1807 from 656 to 486 nm, for an Abbe number of 7.1, which doesn't count, since the crystal absorbs at or near those wavelengths.", "Sunlight (AM1.5G) offers 5.1 mA/cm² above the band gap of 2.59 eV, of which a film 500 nm thick on a mirror, with no reflection at its front, absorbs 4.6. With only the radiative loss of a perfect absorber with that gap, a film's efficiency would be 9.6%."]}, "run_times": {"this_property": ["HSE06 single point with band energies (30 atoms, 12 k-points, bands at 7 k-points, spin-polarised): 1.7 min on 32 vCPUs (Intel Xeon).", "r²SCAN+rVV10 single point with independent-particle optics (30 atoms, 60 k-points, 275 bands, k·p interpolation between the k-points, spin-polarised): 3.8 min on 16 vCPUs (AMD EPYC).", "r²SCAN+rVV10 single point with independent-particle optics (30 atoms, 60 k-points, 1 k-point for the optics, 72 empty bands, spin-polarised): 6.4 min on 16 vCPUs (Intel Xeon).", "Together these used 3.6 vCPU-hours."]}}